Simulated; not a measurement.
{"fragment": "OH", "formula": "HO", "face": "Mo(111)", "about": "Part of a network of reactions for the thermal atomic layer deposition of Mo on itself. The slab was cut from the crystal at rev-vdW-DF2's lattice (a = 3.149 Å), and is 9.7 Å thick, with its lowest 50% of atoms held. In rev-vdW-DF2 its surface energy is 8% above that of the lowest face that was tried, (110). In rev-vdW-DF2's tests of this slab with Cl, CO and an adatom, a finer k-mesh than the energies' moved an energy of adsorption by up to 0.03 eV (1.5%), a wider cell (where the site was the same) by 0.010 eV (0.6%), and more held layers by 0.06 eV (3.7%), where the percentages are of those energies' mean size.", "method": "Plane-wave PAW DFT. rev-vdW-DF2 made the structures and vibrations, from starts that learned potentials proposed, and r²SCAN+rVV10, optB88-vdW and RPBE are single points on those structures. optB88-vdW is close kin to rev-vdW-DF2, so their agreement shows little, and RPBE has no dispersion, so it binds large fragments too weakly. A star marks what is adsorbed. Each fragment is alone in its cell on a clean face, where a film that grows is crowded and rough. Energies are electronic, with no zero-point energy unless they say so. The slab is Mo84, with its lowest 42 atoms held, in a cell of 1.20 nm² by 25 Å, with a dipole correction. Its k-mesh is 2×2 shifted for structures and 3×3 shifted for energies, which are extrapolated from a Gaussian smearing of 0.2 eV. Each energy had a search for lower electronic states. rev-vdW-DF2's also tested for a magnet, and the other methods have spin only where it found one. Free molecules and solids were relaxed in rev-vdW-DF2 too, in cells and meshes of their own, and each method has one cutoff for them and the slab. Atoms count as bonded within 1.22 times the sum of their covalent radii plus 0.1 Å, and hollows of different stacking aren't told apart. Wavenumbers are with the slab held still, so by the reduced mass the stretch of a bond to one of its atoms is too low, by up to about half where that atom is much the lighter.", "search": "The learned potential PET-MAD relaxed 32 starts, which were made by docking it at random sites. It then tried 16 changes to the lowest. Another learned potential relaxed 48 more starts. DFT relaxed 4 of the proposed structures.", "known_errors": ["Against 9 binding energies of H, O and small molecules on Ru, Rh and Ir, derived from measurements, the mean absolute error was 0.33 eV (29% of the mean size) in rev-vdW-DF2, 0.49 (43%) in r²SCAN+rVV10, 0.33 (29%) in optB88-vdW and 0.29 (25%) in RPBE. In rev-vdW-DF2, all of them were too strong. RPBE's error is mostly that of NH₃ and two alkanes, which it binds too weakly or not at all. In rev-vdW-DF2, 7 differences between them of over 0.2 eV (0.61 on average) were 25% off, and 100% had the right sign. So rev-vdW-DF2 missed our pass mark (0.2 eV and 25%, with differences under 50% off and 85% right in sign). Trends between faces are barely tested. No measured case had a halogen, a precursor or a large ligand, or was on Mo or a compound.", "A random 75 early fragments were searched again, about three times as hard and from another seed. In rev-vdW-DF2 that found a state over 0.1 eV lower (3% of a mean formation energy) in 6 of them, by at most 0.8 eV. The larger ones among them had had about 50 to 65 starts on PET-MAD, where later ones have 112."], "formation_energy_eV": {"reaction": "H2O(g) → OH* + 0.5 H2(g)", "rev-vdW-DF2": -1.27, "r²SCAN+rVV10": -1.41, "optB88-vdW": -1.34, "RPBE": -0.88, "range": "0.53 eV, 43% of their mean size (0.14 eV without RPBE)", "signs": "agree"}, "in_rev-vdW-DF2": {"bonded": "O to 2 Mo", "bonds_to_the_slab_Å": {"O1–Mo(s)": [2.11, 2.18]}, "own_bonds_Å": {"O1–H2": 0.97}, "bader_charge_e": -0.63, "bader_charges_e": {"O1": -1.17, "H2": 0.54}, "work_function_eV": {"clean": 4.27, "with_it": 4.13}, "d_band_centre_of_the_bonded_atoms_when_clean_eV": -0.15, "largest_move_of_a_slab_atom_Å": 0.1, "wavenumbers_cm-1": "102 256 422 495 665 3618", "poses_and_their_eV_above_it_on_the_structures_mesh": [["O to 2 Mo", 0.0], ["O to 1 Mo", 0.2]], "structure_Å": "O1 0.00 0.00 1.34; H2 0.01 -0.78 1.93; Mo(s) 0.87 -0.27 -0.63; Mo(s) -1.66 0.22 0.06"}, "run_times": ["a search for a fragment's poses with the learned potential PET-MAD (86 atoms): 77 s on 16 vCPUs (AMD EPYC).", "relaxations with a learned potential, and not DFT (86 atoms): 4 s on one shared H100.", "rev-vdW-DF2 relaxation of a slab, 5 runs (84 to 86 atoms): 71 to 387 s each on 16 vCPUs (AMD EPYC, Intel Xeon).", "rev-vdW-DF2 single point on a slab, with a search for lower electronic states, 3 runs (84 to 86 atoms): 55 to 1,213 s each on 16 vCPUs (AMD EPYC, Intel Xeon).", "r²SCAN+rVV10 single point on a slab, with a search for lower electronic states, 2 runs (84 to 86 atoms): 183 to 266 s each on 16 vCPUs (AMD EPYC).", "optB88-vdW single point on a slab, with a search for lower electronic states, 2 runs (84 to 86 atoms): 81 to 220 s each on 16 vCPUs (Intel Xeon).", "RPBE single point on a slab, with a search for lower electronic states, 2 runs (84 to 86 atoms): 141 to 168 s each on 16 vCPUs (Intel Xeon).", "rev-vdW-DF2 force constants of an adsorbate by finite differences in the DFT code (86 atoms): 244 s on 16 vCPUs (AMD EPYC)."]}